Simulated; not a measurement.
{"material": "amorphous As₁₇Sb₁₃Se₇₀", "nominal_atomic_percent": {"As": 17.0, "Sb": 13.0, "Se": 70.0}, "how_its_cells_were_made": "A learned potential (a NEP) cooled 6 melts of about 100 atoms (starting temperature 1200 K) at 0.7 K/ps, under 0.3 GPa, and another, PET-MAD, annealed them. VASP, in r²SCAN+rVV10 without spin, then relaxed each glass's atoms and volume at 0 K. The melts were cooled under a load, which was chosen to bring six trial glasses near their measured densities. So fast a quench leaves more disorder than a real glass has, and the composition may really crystallise or unmix.", "cell": "Number 6 of 6. One cell's values scatter about the glass's.", "atoms_in_the_cell": {"As": 17, "Sb": 13, "Se": 70}, "structure": {"method": "A learned potential's quench, last relaxed in r²SCAN+rVV10 by our DFT code.", "cubic_cell_side_angstrom": 14.339, "positions_angstrom": {"As": [[2.95, 2.21, 9.78], [6.12, 6.01, 13.3], [2.62, 12.16, 4.44], [10.29, 2.14, 7.72], [2.0, 9.85, 2.14], [12.26, 4.15, 5.6], [14.27, 2.86, 13.04], [5.85, 1.46, 14.0], [9.76, 10.19, 7.89], [1.22, 9.11, 10.33], [11.37, 13.82, 12.44], [5.99, 3.79, 2.76], [5.94, 12.1, 13.41], [6.35, 3.33, 6.16], [9.2, 0.6, 5.23], [6.36, 7.95, 7.2], [0.44, 0.65, 3.79]], "Sb": [[11.06, 11.78, 3.57], [7.62, 8.56, 10.94], [10.83, 10.48, 10.98], [3.45, 13.48, 10.95], [7.16, 0.01, 8.36], [13.85, 7.35, 0.85], [1.62, 3.34, 1.83], [14.0, 7.45, 4.45], [0.05, 11.73, 13.09], [9.59, 7.68, 5.53], [10.19, 0.57, 1.5], [12.16, 4.86, 10.68], [4.22, 6.02, 10.05]], "Se": [[11.6, 0.38, 4.91], [1.44, 9.35, 7.88], [2.44, 5.31, 13.25], [11.2, 3.49, 12.76], [4.59, 11.52, 8.04], [11.97, 13.05, 1.51], [13.72, 4.23, 0.67], [5.58, 10.93, 1.19], [0.31, 4.23, 11.07], [0.53, 11.39, 10.58], [5.42, 8.14, 12.29], [12.04, 10.67, 13.26], [1.19, 8.09, 13.28], [13.82, 2.46, 7.75], [7.25, 6.6, 5.41], [2.24, 11.54, 7.71], [8.95, 3.59, 1.14], [5.09, 1.16, 10.44], [2.68, 0.88, 7.74], [12.96, 12.0, 6.67], [10.0, 6.87, 13.85], [7.86, 3.38, 4.23], [1.33, 6.67, 2.6], [4.13, 7.17, 6.94], [11.54, 2.02, 3.23], [4.83, 11.36, 10.43], [2.68, 0.2, 4.63], [10.77, 9.48, 2.19], [12.1, 5.77, 3.77], [9.07, 13.24, 6.9], [5.21, 9.68, 4.28], [7.44, 13.94, 13.86], [8.51, 8.97, 2.64], [4.13, 5.78, 0.41], [12.13, 2.07, 9.42], [13.75, 14.13, 12.19], [9.77, 7.78, 8.18], [8.75, 10.14, 5.7], [10.32, 1.59, 11.67], [13.21, 5.62, 7.27], [0.43, 0.27, 7.92], [8.74, 10.31, 12.53], [8.76, 5.96, 1.33], [5.0, 11.96, 4.97], [5.51, 4.41, 11.61], [10.25, 4.46, 7.08], [2.58, 12.18, 2.03], [2.95, 9.3, 14.3], [4.5, 3.73, 4.67], [13.35, 8.08, 10.04], [14.0, 9.95, 1.65], [5.9, 0.92, 6.29], [8.9, 6.38, 11.83], [6.59, 6.26, 8.94], [5.23, 1.62, 1.99], [0.72, 2.96, 4.35], [0.94, 6.0, 6.2], [10.76, 12.99, 10.28], [6.99, 9.06, 0.82], [8.29, 2.32, 9.0], [0.95, 0.88, 1.42], [13.49, 11.3, 4.47], [12.14, 9.97, 7.49], [8.45, 13.9, 3.14], [3.83, 13.28, 13.52], [3.42, 8.42, 4.98], [12.61, 7.13, 12.09], [2.38, 2.81, 13.31], [3.61, 4.03, 8.4], [7.55, 3.15, 13.6]]}}, "density": {"method": "The volume that VASP's r²SCAN+rVV10 gave after the learned potential's quench.", "known_error": "It was about 4% under the measured density in 32 chalcogenide glasses and films.", "g_per_cm3": 4.72}, "thermal_conductivity": {"method": "Calculated by the harmonic theory of Allen and Feldman, in r²SCAN+rVV10 without spin, by our plane-wave PAW DFT code. That relaxed the cell's atoms again at its volume, to 0.003 eV/Å, and found its force constants by perturbation theory, at 300 eV and Γ. They were interpolated to 4×4×4 wavevectors, with the long-ranged forces of the Born charges. A mode's diffusivity sums its couplings to the others by the heat flux, and we gave that sum's delta function a Gaussian's standard deviation of 0.36 meV, which is four spacings of the lower half of the modes. The modes have Bose–Einstein statistics, and the structure is frozen at every temperature. Anharmonicity, the long free paths of sound waves, any electrons' heat and a film's interfaces are left out.", "known_error": "It usually reads low, and it failed its check on changes. For about 35 chalcogenide glasses and films at room temperature, it gave a median of about 0.75 of the measured value, and 0.6 to 1.15 for eight in ten. Most bulk selenides read about 0.7, as did Ge₂Sb₂Te₅, the best-measured film, while one laboratory's films and two Te-rich glasses mostly read high. It followed the changes among bulk Ge–Ga–Se glasses, but among like tellurides it did worse than assuming none. Other temperatures are unchecked, and many such glasses soften or crystallise below 600 K.", "at_300_k_w_per_m_k": 0.144, "along_x_y_and_z_at_300_k_w_per_m_k": [0.127, 0.159, 0.145], "by_temperature_w_per_m_k": {"100 K": 0.13, "150 K": 0.138, "200 K": 0.141, "250 K": 0.143, "300 K": 0.144, "400 K": 0.145, "500 K": 0.145, "600 K": 0.145}}, "run_times": ["r²SCAN+rVV10 relaxation, perturbation theory with a field and Allen–Feldman sums in our DFT code (100 atoms): 1,306 s on 16 vCPUs (AMD EPYC)."]}